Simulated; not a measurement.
{"fragment": "CH2CH2CH2C", "formula": "C4H6", "face": "Ru(0001)", "about": "Part of a network of reactions for the thermal atomic layer deposition of Ru on itself. The slab was cut from the crystal at rev-vdW-DF2's lattice (a = 2.711, c = 4.276 Å), and is 6.4 Å thick, with its lowest 50% of atoms held. In rev-vdW-DF2's tests of this slab with Cl, CO and an adatom, a finer k-mesh than the energies' moved an energy of adsorption by up to 0.01 eV (0.5%), a wider cell (where the site was the same) by 0.01 eV (0.6%), and more held layers by 0.07 eV (3.3%), where the percentages are of those energies' mean size.", "method": "Plane-wave PAW DFT. rev-vdW-DF2 made the structures and vibrations, from starts that learned potentials proposed, and r²SCAN+rVV10, optB88-vdW and RPBE are single points on those structures. optB88-vdW is close kin to rev-vdW-DF2, so their agreement shows little, and RPBE has no dispersion, so it binds large fragments too weakly. A star marks what is adsorbed. Each fragment is alone in its cell on a clean face, where a film that grows is crowded and rough. Energies are electronic, with no zero-point energy unless they say so. The slab is Ru64, with its lowest 32 atoms held, in a cell of 1.02 nm² by 22.5 Å, with a dipole correction. Its k-mesh is 2×2 shifted for structures and 3×3 shifted for energies, which are extrapolated from a Gaussian smearing of 0.2 eV. Each energy had a search for lower electronic states. rev-vdW-DF2's also tested for a magnet, and the other methods have spin only where it found one. Free molecules and solids were relaxed in rev-vdW-DF2 too, in cells and meshes of their own, and each method has one cutoff for them and the slab. Atoms count as bonded within 1.22 times the sum of their covalent radii plus 0.1 Å, and hollows of different stacking aren't told apart. Wavenumbers are with the slab held still, so by the reduced mass the stretch of a bond to one of its atoms is too low, by up to about half where that atom is much the lighter.", "search": "The learned potential PET-MAD relaxed 112 starts, which were made by docking it at random sites. It then tried 64 changes to the lowest. Another learned potential relaxed 144 more starts. DFT relaxed 3 of the proposed structures.", "known_errors": ["Against 9 binding energies of H, O and small molecules on Ru, Rh and Ir, derived from measurements, the mean absolute error was 0.33 eV (29% of the mean size) in rev-vdW-DF2, 0.49 (43%) in r²SCAN+rVV10, 0.33 (29%) in optB88-vdW and 0.29 (25%) in RPBE. In rev-vdW-DF2, all of them were too strong. RPBE's error is mostly that of NH₃ and two alkanes, which it binds too weakly or not at all. In rev-vdW-DF2, 7 differences between them of over 0.2 eV (0.61 on average) were 25% off, and 100% had the right sign. So rev-vdW-DF2 missed our pass mark (0.2 eV and 25%, with differences under 50% off and 85% right in sign). Trends between faces are barely tested. No measured case had a halogen, a precursor or a large ligand, or was on Mo or a compound.", "A random 75 early fragments were searched again, about three times as hard and from another seed. In rev-vdW-DF2 that found a state over 0.1 eV lower (3% of a mean formation energy) in 6 of them, by at most 0.8 eV. The larger ones among them had had about 50 to 65 starts on PET-MAD, where later ones have 112."], "first_starts_that_became_something_else_on_PET-MAD": {"CH2CH2CHCH*": 6, "CH2CHCH2C* + H*": 3, "CH2CH2CHC* + H*": 2}, "formation_energy_eV": {"reaction": "4 CH4(g) → CH2CH2CH2C* + 5 H2(g)", "rev-vdW-DF2": 2.2, "r²SCAN+rVV10": 2.4, "optB88-vdW": 2.32, "RPBE": 3.82, "range": "1.62 eV, 60% of their mean size (0.20 eV without RPBE)", "signs": "agree"}, "in_rev-vdW-DF2": {"bonded": "C to 3 Ru; C to 2 Ru; H to 1 Ru", "bonds_to_the_slab_Å": {"C1–Ru(s)": [2.02, 2.02, 2.03], "C8–Ru(s)": [2.17, 2.45], "H9–Ru(s)": [2.0]}, "own_bonds_Å": {"C1–C2": 1.51, "C2–C5": 1.54, "C5–C8": 1.54, "C8–H9": 1.15}, "bader_charge_e": -0.65, "bader_charges_e": {"C1": -0.52, "C2": 0.05, "C5": 0.06, "C8": -0.24}, "work_function_eV": {"clean": 5.3, "with_it": 4.65}, "d_band_centre_of_the_bonded_atoms_when_clean_eV": -1.46, "largest_move_of_a_slab_atom_Å": 0.13, "wavenumbers_cm-1": "90 150 191 287 349 397 417 442 552 652 819 866 912 975 1035 1048 1111 1168 1220 1244 1273 1338 1403 1408 2399 2848 2871 2906 2931 2955", "poses_and_their_eV_above_it_on_the_structures_mesh": [["C to 3 Ru; C to 2 Ru; H to 1 Ru", 0.0], ["C to 3 Ru (×2); H to 1 Ru", 0.1], ["C to 3 Ru; C to 1 Ru", 0.36]], "structure_Å": "C1 0.00 0.00 1.26; C2 -0.15 0.27 2.73; H3 0.85 0.42 3.18; H4 -0.63 -0.57 3.26; C5 -0.97 1.57 2.88; H6 -2.02 1.36 2.58; H7 -0.99 1.91 3.93; C8 -0.39 2.64 1.95; H9 -1.09 3.56 2.00; H10 0.56 3.04 2.36; Ru(s) -1.40 -0.84 0.06; Ru(s) 1.43 -0.83 0.08; Ru(s) 0.02 1.64 0.07; Ru(s) -1.34 3.85 0.04"}, "run_times": ["a search for a fragment's poses with the learned potential PET-MAD (74 atoms): 456 s on 16 vCPUs (AMD EPYC).", "relaxations with a learned potential, and not DFT (74 atoms): 18 s on one shared H100.", "rev-vdW-DF2 relaxation of a slab, 4 runs (64 to 74 atoms): 29 to 75 s each on 16 vCPUs (AMD EPYC, Intel Xeon).", "rev-vdW-DF2 single point on a slab, with a search for lower electronic states, 4 runs (64 to 74 atoms): 16 to 345 s each on 16 vCPUs (AMD EPYC, Intel Xeon).", "r²SCAN+rVV10 single point on a slab, with a search for lower electronic states, 2 runs (64 to 74 atoms): 130 to 294 s each on 16 vCPUs (AMD EPYC, Intel Xeon).", "optB88-vdW single point on a slab, with a search for lower electronic states, 2 runs (64 to 74 atoms): 32 to 93 s each on 16 vCPUs (AMD EPYC, Intel Xeon).", "RPBE single point on a slab, with a search for lower electronic states, 2 runs (64 to 74 atoms): 24 to 44 s each on 16 vCPUs (AMD EPYC).", "rev-vdW-DF2 force constants of an adsorbate by finite differences in the DFT code, 2 runs (74 atoms): 436 to 819 s each on 16 vCPUs (AMD EPYC)."]}